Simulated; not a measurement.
{"formula": "AgBi2CuO2S2", "space_group": "P-4m2", "property": "band gap under pressure", "method": {"name": "r²SCAN, from cells of slightly less and more volume with the shape and atoms relaxed, at 0 K", "program": "dft", "known_error": "In our tests of r²SCAN on nine mostly stiff crystals without moments, the gap's dE/d ln V was on average 1.0 eV from the measured one and its dE/dP 7 meV per GPa, though a soft crystal's error per GPa can be many times that."}, "notes": ["The remaining notes are on the crystal's structure and ground state.", "r²SCAN binds monovalent Cu in oxides too weakly against divalent Cu and the metal, by about 0.1 eV for each Cu atom in our test against measurement. So it makes Cu₂O unstable against CuO and Cu, though the real one is stable.", "The ground state's two gaps alone don't show whether spin–orbit coupling has inverted the bands.", "r²SCAN puts Cu's and Ag's filled d levels too high, so such a compound's gap is typically 0.6 to 1.1 eV too narrow, and can close.", "With spin–orbit coupling a gap in r²SCAN is usually too narrow, unless the bands are inverted, so it needn't be nearer the real one than the gap without."], "caution": "Some of these results are doubtful; see the notes after them.", "values": {"gap_slope_with_pressure_meV_per_GPa": 32.2, "gap_slope_with_log_volume_eV": -2.85, "least_direct_gap_slope_with_log_volume_eV": -4.59, "hydrostatic_bulk_modulus_GPa": 88.5}, "structure": {"cell": {"a": 3.895, "c": 8.968}, "sites": [["Ag", "1a", 0, 0, 0], ["Bi", "2g", 0, 0.5, 0.3595], ["Cu", "1b", 0.5, 0.5, 0], ["O", "1c", 0.5, 0.5, 0.5], ["O", "1d", 0, 0, 0.5], ["S", "2g", 0, 0.5, 0.8153]], "relaxed_in": "r²SCAN", "starting_structure": "a calculated one from the Open Quantum Materials Database"}, "ground_state": {"method": "r²SCAN", "program": "dft", "energy_above_hull_meV_per_atom": 38, "band_gap_eV": 0.8, "band_gap_with_spin_orbit_eV": 0.51, "magnetic_order": "none"}, "notes_on_the_results": {"notes": ["With 2% less and more volume (steps of 0.02 in ln V), and the shape and atoms relaxed, the pressure changes by +1.86 and −1.68 GPa, which is a bulk modulus of 88.5 GPa. Each 1% of volume changes a by 0.25% and c by 0.51%.", "The r²SCAN gap changes by +54 meV when squeezed and by −59 meV when stretched, so dE/d ln V is −2.85 eV and dE/dP is 32.2 meV per GPa.", "The least direct gap changes by +89 meV when squeezed and by −94 meV when stretched, so its dE/d ln V is −4.59 eV and its dE/dP is 51.9 meV per GPa.", "A small strain leads to a lower energy, so the structure may be unstable, and these results are for it with its symmetry kept.", "Spin–orbit coupling may invert the bands, and these values, which leave it out, could then be far off."]}, "run_times": {"this_property": ["r²SCAN relaxation in a fixed cell, 5 runs (8 atoms, 294 k-points): from 15 s (1 step) to 27 s (3 steps) on 4 vCPUs (AMD EPYC), summing to 1.7 min.", "r²SCAN single point with band energies, 3 runs (8 atoms, bands at 27 k-points): from 10 s (72 k-points) to 12 s (192 k-points) on 4 vCPUs (AMD EPYC), summing to 34 s.", "Together these used 9.2 vCPU-minutes."]}}